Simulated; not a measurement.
{"formula": "Ba2Ag4GeBi3", "space_group": "P-4m2", "property": "Bader charges", "method": {"name": "r²SCAN+rVV10, with Bader's analysis of the density", "program": "our DFT code", "known_error": "In our tests on over 100 crystals, our DFT code's and VASP's mean charges of an element differed by 0.01 e in the median, and by about 0.3 e at most, in perchlorates, where our DFT code's match a calculation with all the electrons."}, "notes": ["Sites are numbered by element in the order of the structure's list, and are given only where an element's atoms differ by 0.05 e or more.", "A Bader charge is not an oxidation state: in a salt it's usually smaller, and in an alloy it also counts how the atoms share the space.", "Our own script averages the atoms' charges, and gives any maximum of the density on a bond between two like atoms of a non-metal or metalloid to those atoms.", "Electrons between the atoms, as in an electride, count as an atom's unless the density has a maximum there.", "The values leave out spin–orbit coupling."], "structure": {"cell": {"a": 4.832, "c": 11.707}, "sites": [["Ba", "2g", 0, 0.5, 0.2499], ["Ag", "1a", 0, 0, 0], ["Ag", "1b", 0.5, 0.5, 0], ["Ag", "2g", 0, 0.5, 0.6231], ["Ge", "1c", 0.5, 0.5, 0.5], ["Bi", "1d", 0, 0, 0.5], ["Bi", "2g", 0, 0.5, 0.8637]], "relaxed_in": "r²SCAN+rVV10", "starting_structure": "a calculated one from the Alexandria database"}, "values": {"mean_charges_e": {"Ba": 1.3, "Ag": -0.28, "Ge": -0.3, "Bi": -0.39}, "charges_of_unlike_sites_e": {"Ag1": -0.19, "Ag2": -0.19, "Ag3": -0.37, "Bi1": -0.16, "Bi2": -0.51}, "mean_basin_volumes_Å3": {"Ba": 28.4, "Ag": 23.4, "Ge": 25.7, "Bi": 32.4}}, "ground_state": {"method": "r²SCAN+rVV10", "program": "our DFT code", "energy_above_hull_meV_per_atom": 72, "magnetic_order": "none"}, "run_times": {"this_property": ["Our DFT code, r²SCAN+rVV10 single point with Bader charges (10 atoms, 300 k-points): 36 s on 4 vCPUs (AMD EPYC)."]}}